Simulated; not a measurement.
{"material": "Si₀.₇₅Ge₀.₂₅/Si₀.₂₅Ge₀.₇₅ on Si₀.₂₅Ge₀.₇₅(001)", "family": "junctions of silicon, germanium and tin", "design": {"substrate": "Si0.25Ge0.75", "face": "001", "first": "Si0.75Ge0.25", "second": "Si0.25Ge0.75"}, "junction": "Si₀.₇₅Ge₀.₂₅/Si₀.₂₅Ge₀.₇₅ on Si₀.₂₅Ge₀.₇₅(001)", "substrate": "Si0.25Ge0.75", "face": "001", "method": "VASP. Each layer is strained to the substrate's lattice and relaxed in r²SCAN+rVV10. Its band edges are HSE06's, plus the shift that spin–orbit coupling gives the valence edge in r²SCAN. A superlattice of the two, relaxed in r²SCAN, lines them up. An alloy's conduction edge is the centre of its lowest unfolded valley. Its valence edge comes from the centre of its cell's three top levels, split again by the standard three-band formula, with its parents' calculated splitting under this strain and the cell's own strength of spin–orbit coupling.", "check_against_measurements": {"summary": "Against 19 measured junctions on (001), the barrier for holes missed by 0.10 eV on average, which passed narrowly. Most were measured by only one laboratory each, 17 have pure silicon as one side, and only three differ in tin, by up to 10%. The four barriers for electrons all join silicon to alloys with at most 35% germanium, so those in germanium-rich or tin alloys are unchecked, as are junctions of germanium with its tin alloys, the (110) face and the gaps.", "properties": {"barrier for holes": {"bar": "met", "least_change_taken_as_resolved": "0.2 eV"}, "barrier for electrons": {"bar": "missed, with only four measured junctions against the six needed, though those were 0.05 eV off on average", "least_change_taken_as_resolved": "0.2 eV"}}}, "limits": "The atoms are at rest and the interfaces abrupt. Each layer is taken as coherent and uniform, whether or not it could be grown so. This method's gaps are mostly too small, by up to about 0.3 eV in cubic III–V compounds, 0.5 in cubic II–VI ones and 0.9 in ZnO, so it can close a narrow gap that is really open. Against the centre of the top levels in cells of 256 atoms, in r²SCAN without spin–orbit coupling, an alloy's valence edge was mostly within 0.04 eV, but up to 0.12 too low in alloys of very unlike anions, whose highest, partly localised level lay up to 0.18 above it. The small cell also mixes the valleys, so the conduction edge can lie 0.3 eV above the cell's lowest level, and is then uncertain by about 0.1.", "definition": "A barrier is the step in energy that a carrier meets in passing from the first layer into the second, as the mean of the superlattice's two interfaces. For electrons it is the second layer's conduction edge less the first's, and for holes the first layer's valence edge less the second's.", "barriers_eV": {"HSE06": {"electrons": 0.496, "holes": -0.206}, "HSE06 with spin–orbit coupling": {"electrons": 0.496, "holes": -0.275}}, "alignment_as_calculated": "of type II, with electrons in the first layer and holes in the second, whose edges lie 0.43 eV apart", "first_layer": {"material": "Si0.75Ge0.25", "cell": "one special quasirandom structure of 32 atoms", "unstrained_a_by_Vegards_law_A": 5.486, "mean_strain_in_plane_percent": 2.01, "strain_along_growth_axis_percent": -1.72, "mean_tensile_stress_in_plane_GPa": 3.5, "mean_bond_lengths_A": {"Ge–Ge": 2.45, "Si–Ge": 2.41, "Si–Si": 2.377}, "band_gap_eV": {"HSE06": 0.713, "HSE06 with spin–orbit coupling": 0.704}, "HSE06_valleys_above_conduction_edge_eV": {"Δ": [0.35, 0.36, 0.0], "X": [0.43, 0.46, 0.16], "L": [0.82, 0.83, 0.82, 0.83], "Γ": [2.16]}, "splitting_of_top_two_valence_bands_from_its_parents_under_this_strain_eV": 0.227, "small_cells_own_highest_level_above_the_valence_edge_eV": 0.003, "structure_before_relaxing": {"cell_A": [[7.914, 0.0, 0.0], [0.0, 7.914, 0.0], [0.0, 0.0, 10.769]], "symbols": ["Si", "Si", "Si", "Ge", "Ge", "Si", "Si", "Si", "Si", "Si", "Si", "Si", "Ge", "Si", "Ge", "Si", "Si", "Si", "Si", "Si", "Ge", "Si", "Si", "Si", "Si", "Ge", "Ge", "Si", "Si", "Ge", "Si", "Si"], "positions_A": [[0.0, 0.0, 0.673], [1.978, 0.0, 2.019], [1.978, 1.978, 3.365], [0.0, 1.978, 4.712], [0.0, 0.0, 6.058], [1.978, 0.0, 7.404], [1.978, 1.978, 8.75], [0.0, 1.978, 10.096], [0.0, 3.957, 0.673], [1.978, 3.957, 2.019], [1.978, 5.935, 3.365], [0.0, 5.935, 4.712], [0.0, 3.957, 6.058], [1.978, 3.957, 7.404], [1.978, 5.935, 8.75], [0.0, 5.935, 10.096], [3.957, 0.0, 0.673], [5.935, 0.0, 2.019], [5.935, 1.978, 3.365], [3.957, 1.978, 4.712], [3.957, 0.0, 6.058], [5.935, 0.0, 7.404], [5.935, 1.978, 8.75], [3.957, 1.978, 10.096], [3.957, 3.957, 0.673], [5.935, 3.957, 2.019], [5.935, 5.935, 3.365], [3.957, 5.935, 4.712], [3.957, 3.957, 6.058], [5.935, 3.957, 7.404], [5.935, 5.935, 8.75], [3.957, 5.935, 10.096]]}, "structure_after_relaxing": {"cell_A": [[7.914, 0.0, 0.0], [0.0, 7.914, 0.0], [0.0, 0.0, 10.783]], "symbols": ["Si", "Si", "Si", "Ge", "Ge", "Si", "Si", "Si", "Si", "Si", "Si", "Si", "Ge", "Si", "Ge", "Si", "Si", "Si", "Si", "Si", "Ge", "Si", "Si", "Si", "Si", "Ge", "Ge", "Si", "Si", "Ge", "Si", "Si"], "positions_A": [[0.003, 0.008, 0.68], [1.986, -0.003, 2.011], [2.006, 1.978, 3.327], [0.003, 1.969, 4.67], [0.005, -0.021, 6.095], [1.983, 0.024, 7.445], [1.983, 1.977, 8.771], [0.01, 1.976, 10.109], [0.023, 3.951, 0.653], [1.982, 3.96, 2.003], [1.982, 5.936, 3.349], [0.032, 5.942, 4.699], [0.027, 3.975, 6.064], [2.007, 3.932, 7.422], [1.988, 5.936, 8.778], [-0.017, 5.939, 10.136], [3.953, 0.004, 0.675], [5.927, 0.025, 1.999], [5.906, 1.957, 3.354], [3.952, 1.996, 4.691], [3.952, 0.007, 6.072], [5.931, -0.003, 7.46], [5.932, 1.958, 8.796], [3.948, 1.972, 10.114], [3.933, 3.954, 0.648], [5.932, 3.931, 1.99], [5.931, 5.957, 3.377], [3.924, 5.918, 4.719], [3.932, 3.951, 6.044], [5.906, 3.961, 7.439], [5.929, 5.957, 8.804], [3.976, 5.943, 10.141]]}}, "second_layer": {"material": "Si0.25Ge0.75", "cell": "one special quasirandom structure of 32 atoms", "unstrained_a_by_Vegards_law_A": 5.596, "mean_strain_in_plane_percent": 0.0, "strain_along_growth_axis_percent": -0.19, "mean_tensile_stress_in_plane_GPa": 0.2, "mean_bond_lengths_A": {"Ge–Ge": 2.441, "Si–Ge": 2.403, "Si–Si": 2.367}, "band_gap_eV": {"HSE06": 1.003, "HSE06 with spin–orbit coupling": 0.925}, "HSE06_valleys_above_conduction_edge_eV": {"Δ": [0.05, 0.04, 0.0], "X": [0.18, 0.15, 0.09], "L": [0.11, 0.12, 0.1, 0.13], "Γ": [0.69]}, "splitting_of_top_two_valence_bands_from_its_parents_under_this_strain_eV": 0.0, "small_cells_own_highest_level_above_the_valence_edge_eV": 0.003, "structure_before_relaxing": {"cell_A": [[7.914, 0.0, 0.0], [0.0, 7.914, 0.0], [0.0, 0.0, 11.192]], "symbols": ["Ge", "Ge", "Ge", "Ge", "Si", "Ge", "Ge", "Ge", "Ge", "Ge", "Ge", "Ge", "Si", "Si", "Ge", "Ge", "Ge", "Ge", "Ge", "Si", "Ge", "Ge", "Ge", "Ge", "Ge", "Ge", "Si", "Ge", "Si", "Ge", "Si", "Si"], "positions_A": [[0.0, 0.0, 0.7], [1.978, 0.0, 2.098], [1.978, 1.978, 3.498], [0.0, 1.978, 4.896], [0.0, 0.0, 6.296], [1.978, 0.0, 7.694], [1.978, 1.978, 9.094], [0.0, 1.978, 10.492], [0.0, 3.957, 0.7], [1.978, 3.957, 2.098], [1.978, 5.935, 3.498], [0.0, 5.935, 4.896], [0.0, 3.957, 6.296], [1.978, 3.957, 7.694], [1.978, 5.935, 9.094], [0.0, 5.935, 10.492], [3.957, 0.0, 0.7], [5.935, 0.0, 2.098], [5.935, 1.978, 3.498], [3.957, 1.978, 4.896], [3.957, 0.0, 6.296], [5.935, 0.0, 7.694], [5.935, 1.978, 9.094], [3.957, 1.978, 10.492], [3.957, 3.957, 0.7], [5.935, 3.957, 2.098], [5.935, 5.935, 3.498], [3.957, 5.935, 4.896], [3.957, 3.957, 6.296], [5.935, 3.957, 7.694], [5.935, 5.935, 9.094], [3.957, 5.935, 10.492]]}, "structure_after_relaxing": {"cell_A": [[7.914, 0.0, 0.0], [0.0, 7.914, 0.0], [0.0, 0.0, 11.171]], "symbols": ["Ge", "Ge", "Ge", "Ge", "Si", "Ge", "Ge", "Ge", "Ge", "Ge", "Ge", "Ge", "Si", "Si", "Ge", "Ge", "Ge", "Ge", "Ge", "Si", "Ge", "Ge", "Ge", "Ge", "Ge", "Ge", "Si", "Ge", "Si", "Ge", "Si", "Si"], "positions_A": [[-0.004, -0.005, 0.7], [1.989, -0.004, 2.1], [2.006, 1.983, 3.525], [-0.0, 1.983, 4.945], [-0.008, -0.012, 6.29], [1.959, -0.006, 7.651], [1.974, 2.008, 9.035], [-0.0, 1.987, 10.468], [-0.008, 3.963, 0.706], [1.984, 3.962, 2.094], [1.974, 5.932, 3.51], [-0.024, 5.93, 4.917], [0.017, 3.968, 6.311], [1.984, 3.962, 7.631], [2.005, 5.904, 9.051], [-0.023, 5.928, 10.438], [3.963, -0.035, 0.668], [5.927, -0.027, 2.13], [5.909, 1.987, 3.533], [3.957, 2.009, 4.921], [3.965, 0.02, 6.262], [5.955, -0.028, 7.68], [5.94, 1.983, 9.057], [3.958, 1.982, 10.46], [3.967, 3.992, 0.674], [5.931, 3.985, 2.125], [5.938, 5.928, 3.517], [3.979, 5.905, 4.894], [3.938, 3.94, 6.284], [5.928, 3.983, 7.657], [5.91, 5.93, 9.072], [3.979, 5.932, 10.431]]}}, "superlattice_before_relaxing": {"cell_A": [[7.914, 0.0, 0.0], [0.0, 7.914, 0.0], [0.0, 0.0, 32.932]], "symbols": ["Si", "Si", "Si", "Ge", "Ge", "Si", "Si", "Si", "Si", "Si", "Si", "Si", "Ge", "Si", "Ge", "Si", "Si", "Si", "Si", "Si", "Ge", "Si", "Si", "Si", "Si", "Ge", "Ge", "Si", "Si", "Ge", "Si", "Si", "Si", "Si", "Si", "Ge", "Si", "Si", "Si", "Si", "Si", "Si", "Si", "Si", "Si", "Ge", "Ge", "Si", "Ge", "Ge", "Ge", "Ge", "Si", "Ge", "Ge", "Ge", "Ge", "Ge", "Ge", "Ge", "Si", "Si", "Ge", "Ge", "Ge", "Ge", "Ge", "Si", "Ge", "Ge", "Ge", "Ge", "Ge", "Ge", "Si", "Ge", "Si", "Ge", "Si", "Si", "Ge", "Ge", "Ge", "Ge", "Ge", "Ge", "Ge", "Ge", "Ge", "Ge", "Ge", "Si", "Ge", "Ge", "Si", "Ge"], "positions_A": [[0.003, 0.008, 0.68], [1.986, 7.911, 2.011], [2.006, 1.978, 3.327], [0.003, 1.969, 4.67], [0.005, 7.893, 6.095], [1.983, 0.024, 7.445], [1.983, 1.977, 8.771], [0.01, 1.976, 10.109], [0.023, 3.951, 0.653], [1.982, 3.96, 2.003], [1.982, 5.936, 3.349], [0.032, 5.942, 4.699], [0.027, 3.975, 6.064], [2.007, 3.932, 7.422], [1.988, 5.936, 8.778], [7.897, 5.939, 10.136], [3.953, 0.004, 0.675], [5.927, 0.025, 1.999], [5.906, 1.957, 3.354], [3.952, 1.996, 4.691], [3.952, 0.007, 6.072], [5.931, 7.911, 7.46], [5.932, 1.958, 8.796], [3.948, 1.972, 10.114], [3.933, 3.954, 0.648], [5.932, 3.931, 1.99], [5.931, 5.957, 3.377], [3.924, 5.918, 4.719], [3.932, 3.951, 6.044], [5.906, 3.961, 7.439], [5.929, 5.957, 8.804], [3.976, 5.943, 10.141], [0.003, 0.008, 11.463], [1.986, 7.911, 12.794], [2.006, 1.978, 14.11], [0.003, 1.969, 15.454], [0.023, 3.951, 11.436], [1.982, 3.96, 12.787], [1.982, 5.936, 14.132], [0.032, 5.942, 15.482], [3.953, 0.004, 11.458], [5.927, 0.025, 12.782], [5.906, 1.957, 14.137], [3.952, 1.996, 15.475], [3.933, 3.954, 11.432], [5.932, 3.931, 12.774], [5.931, 5.957, 14.16], [3.924, 5.918, 15.502], [7.91, 7.909, 16.875], [1.989, 7.91, 18.275], [2.006, 1.983, 19.701], [7.913, 1.983, 21.12], [7.906, 7.902, 22.465], [1.959, 7.908, 23.827], [1.974, 2.008, 25.21], [7.914, 1.987, 26.644], [7.906, 3.963, 16.881], [1.984, 3.962, 18.269], [1.974, 5.932, 19.685], [7.89, 5.93, 21.092], [0.017, 3.968, 22.486], [1.984, 3.962, 23.806], [2.005, 5.904, 25.226], [7.891, 5.928, 26.613], [3.963, 7.879, 16.843], [5.927, 7.887, 18.306], [5.909, 1.987, 19.708], [3.957, 2.009, 21.096], [3.965, 0.02, 22.437], [5.955, 7.886, 23.855], [5.94, 1.983, 25.232], [3.958, 1.982, 26.635], [3.967, 3.992, 16.849], [5.931, 3.985, 18.3], [5.938, 5.928, 19.692], [3.979, 5.905, 21.07], [3.938, 3.94, 22.459], [5.928, 3.983, 23.832], [5.91, 5.93, 25.247], [3.979, 5.932, 26.606], [7.91, 7.909, 28.046], [1.989, 7.91, 29.446], [2.006, 1.983, 30.872], [7.913, 1.983, 32.291], [7.906, 3.963, 28.052], [1.984, 3.962, 29.44], [1.974, 5.932, 30.857], [7.89, 5.93, 32.263], [3.963, 7.879, 28.015], [5.927, 7.887, 29.477], [5.909, 1.987, 30.879], [3.957, 2.009, 32.267], [3.967, 3.992, 28.02], [5.931, 3.985, 29.472], [5.938, 5.928, 30.863], [3.979, 5.905, 32.241]]}, "superlattice_after_relaxing": {"cell_A": [[7.914, 0.0, 0.0], [0.0, 7.914, 0.0], [0.0, 0.0, 32.932]], "symbols": ["Si", "Si", "Si", "Ge", "Ge", "Si", "Si", "Si", "Si", "Si", "Si", "Si", "Ge", "Si", "Ge", "Si", "Si", "Si", "Si", "Si", "Ge", "Si", "Si", "Si", "Si", "Ge", "Ge", "Si", "Si", "Ge", "Si", "Si", "Si", "Si", "Si", "Ge", "Si", "Si", "Si", "Si", "Si", "Si", "Si", "Si", "Si", "Ge", "Ge", "Si", "Ge", "Ge", "Ge", "Ge", "Si", "Ge", "Ge", "Ge", "Ge", "Ge", "Ge", "Ge", "Si", "Si", "Ge", "Ge", "Ge", "Ge", "Ge", "Si", "Ge", "Ge", "Ge", "Ge", "Ge", "Ge", "Si", "Ge", "Si", "Ge", "Si", "Si", "Ge", "Ge", "Ge", "Ge", "Ge", "Ge", "Ge", "Ge", "Ge", "Ge", "Ge", "Si", "Ge", "Ge", "Si", "Ge"], "positions_A": [[-0.0, 0.005, 0.718], [1.993, 7.911, 2.021], [2.009, 1.977, 3.337], [0.004, 1.969, 4.677], [0.004, 7.893, 6.102], [1.982, 0.024, 7.453], [1.983, 1.979, 8.776], [0.011, 1.977, 10.11], [0.026, 3.954, 0.684], [1.987, 3.961, 2.018], [1.989, 5.938, 3.361], [0.032, 5.943, 4.704], [0.027, 3.976, 6.071], [2.007, 3.932, 7.429], [1.988, 5.935, 8.784], [7.898, 5.937, 10.14], [3.957, 0.021, 0.679], [5.92, 0.026, 2.015], [5.903, 1.958, 3.367], [3.951, 1.996, 4.704], [3.952, 0.008, 6.085], [5.931, 7.91, 7.471], [5.932, 1.958, 8.803], [3.947, 1.971, 10.118], [3.93, 3.938, 0.655], [5.926, 3.93, 2.001], [5.924, 5.957, 3.39], [3.923, 5.918, 4.736], [3.931, 3.95, 6.055], [5.906, 3.961, 7.447], [5.929, 5.957, 8.813], [3.975, 5.942, 10.148], [0.006, 0.009, 11.457], [1.98, 7.913, 12.795], [2.003, 1.976, 14.115], [-0.001, 1.968, 15.463], [0.024, 3.949, 11.439], [1.981, 3.958, 12.791], [1.977, 5.937, 14.13], [0.03, 5.943, 15.488], [3.951, 0.004, 11.462], [5.934, 0.026, 12.77], [5.91, 1.949, 14.132], [3.957, 1.971, 15.464], [3.933, 3.953, 11.437], [5.933, 3.929, 12.777], [5.938, 5.965, 14.151], [3.927, 5.94, 15.477], [7.919, 7.892, 16.885], [1.989, 7.924, 18.29], [1.999, 1.987, 19.715], [7.907, 1.984, 21.124], [7.903, 7.898, 22.457], [1.958, 7.908, 23.818], [1.973, 2.011, 25.201], [7.914, 1.992, 26.64], [7.914, 3.976, 16.854], [1.981, 3.947, 18.264], [1.979, 5.927, 19.673], [7.889, 5.928, 21.076], [0.015, 3.972, 22.48], [1.984, 3.963, 23.797], [2.006, 5.903, 25.219], [7.889, 5.924, 26.607], [3.952, 7.914, 16.847], [5.924, 7.887, 18.3], [5.914, 1.991, 19.696], [3.963, 2.012, 21.09], [3.967, 0.02, 22.43], [5.956, 7.885, 23.852], [5.941, 1.986, 25.227], [3.957, 1.985, 26.627], [3.957, 3.955, 16.832], [5.932, 3.984, 18.275], [5.932, 5.923, 19.677], [3.98, 5.901, 21.063], [3.94, 3.94, 22.454], [5.928, 3.985, 23.826], [5.91, 5.928, 25.241], [3.981, 5.929, 26.596], [7.908, 7.908, 28.032], [1.989, 7.905, 29.423], [2.013, 1.97, 30.847], [7.928, 1.971, 32.261], [7.904, 3.965, 28.058], [1.991, 3.969, 29.443], [1.976, 5.946, 30.857], [7.889, 5.945, 32.264], [3.965, 7.876, 27.998], [5.927, 7.887, 29.463], [5.903, 1.975, 30.878], [3.946, 1.973, 32.267], [3.97, 3.995, 28.017], [5.926, 3.986, 29.482], [5.937, 5.94, 30.863], [3.981, 5.943, 32.249]]}, "run_times": ["r²SCAN+rVV10 relaxation of a strained layer in VASP, 2 runs (32 atoms): 1,113 to 1,491 s each on 16 vCPUs (AMD EPYC).", "r²SCAN and HSE06 levels of a strained layer in VASP, 2 runs (32 atoms): 810 to 3,359 s each on 16 vCPUs (AMD EPYC).", "r²SCAN levels of a strained layer, without and with spin–orbit coupling, in VASP, 2 runs (32 atoms): 360 to 682 s each on 16 vCPUs (Intel Xeon).", "r²SCAN relaxation of the superlattice in VASP (96 atoms): 715 s on 60 vCPUs (AMD EPYC)."]}